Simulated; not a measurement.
{"formula": "Rb3Nb2AsSe11", "space_group": "Cc", "property": "relaxed structure and ground state", "method": {"name": "vdW-DF3-opt2", "program": "VASP 6.6.1", "in_general": "The crystal is relaxed with density functional theory in VASP, a plane-wave PAW code, using vdW-DF3-opt2, a nonlocal van der Waals functional, with spin. DFT starts from a learned potential's guess (PET-MAD or PET-OMat) where that lies near the starting structure, and from the starting structure too where the guess goes far. A few collinear magnetic orders are tried wherever a moment survives, and the relaxation keeps the starting symmetry unless such an order lowers it. All this is at 0 K, for perfectly ordered crystals, without zero-point energy, spin–orbit coupling or a Hubbard U. VASP gives the energies, forces and stresses, and our own optimiser moves the atoms and the cell, with the stress corrected for the finite cutoff."}, "structure": {"cell": {"a": 15, "b": 13.185, "c": 9.965, "beta": 99.43}, "sites": [["Rb", "4a", 0, 0.0701, 0], ["Rb", "4a", 0.1108, 0.4207, 0.7568], ["Rb", "4a", 0.248, 0.0746, 0.6655], ["Nb", "4a", 0.1998, 0.2286, 0.271], ["Nb", "4a", 0.381, 0.2987, 0.0828], ["As", "4a", 0.4649, 0.1621, 0.8119], ["Se", "4a", 0.0346, 0.1676, 0.6676], ["Se", "4a", 0.0862, 0.3132, 0.0789], ["Se", "4a", 0.1175, 0.343, 0.4322], ["Se", "4a", 0.1278, 0.0793, 0.3309], ["Se", "4a", 0.2045, 0.2069, 0.0091], ["Se", "4a", 0.2939, 0.4675, 0.025], ["Se", "4a", 0.3044, 0.4062, 0.2525], ["Se", "4a", 0.3302, 0.2519, 0.4797], ["Se", "4a", 0.3692, 0.1608, 0.2869], ["Se", "4a", 0.3944, 0.3262, 0.8233], ["Se", "4a", 0.3891, 0.1025, 0.003]], "relaxed_in": "vdW-DF3-opt2", "starting_structure": "a measured one from the Crystallography Open Database", "before_relaxation": {"space_group": "Cc", "cell": {"a": 15.111, "b": 13.242, "c": 10.041, "beta": 99.77}, "sites": [["Rb", "4a", 0, 0.0679, 0], ["Rb", "4a", 0.1149, 0.4234, 0.7541], ["Rb", "4a", 0.2502, 0.0785, 0.6734], ["Nb", "4a", 0.2013, 0.2259, 0.2726], ["Nb", "4a", 0.3851, 0.2929, 0.0881], ["As", "4a", 0.4683, 0.157, 0.822], ["Se", "4a", 0.0344, 0.1689, 0.6731], ["Se", "4a", 0.0906, 0.3072, 0.0764], ["Se", "4a", 0.1208, 0.3407, 0.4305], ["Se", "4a", 0.131, 0.0796, 0.3308], ["Se", "4a", 0.2054, 0.2043, 0.0143], ["Se", "4a", 0.2986, 0.4602, 0.025], ["Se", "4a", 0.3064, 0.4039, 0.2467], ["Se", "4a", 0.3319, 0.2492, 0.4788], ["Se", "4a", 0.3697, 0.1599, 0.2932], ["Se", "4a", 0.3976, 0.3171, 0.8299], ["Se", "4a", 0.4001, 0.0993, 0.0108]]}}, "values": {"volume_Å3_per_atom": 28.59, "density_g_per_cm3": 4.73, "formation_energy_eV_per_atom": -0.743, "band_gap_eV": 1.06, "least_direct_gap_eV": 1.15, "magnetic_order": "none"}, "measured": ["Measured at an unlisted temperature: a = 15.111 Å, b = 13.242 Å, c = 10.041 Å and β = 99.77° (Do and Kanatzidis, Journal of Alloys and Compounds 381, 41, 2004; COD 1536471). The relaxed volume is 1.8% smaller. In the measured cell, the relaxed fractional coordinates put every atom within 0.14 Å of its measured place. One Se atom's nearest Se in the measured crystal lies at 2.37 Å, and in the relaxed one those two lie 2.45 Å apart. Either the calculation or the measurement may be at fault, since published coordinates are often much less sure than the cell."], "notes_on_the_results": {"notes": ["Relaxed Rb₃Nb₂AsSe₁₁: space group Cc, 34 atoms in the primitive cell, 28.59 Å³ per atom, 4.73 g/cm³", "Neighbours: Rb1 has 11 Se at 3.38 to 4.05 Å [1 more Se at 4.42 Å]. Rb2 and Rb3 have 10 Se at 3.33 to 4.14 Å and 1 As at 3.53 to 3.95 Å [more Se from 4.14 Å]. Nb1 has 7 Se at 2.37 to 2.84 Å [distorted NbSe₇ pentagonal bipyramid]. Nb2 has 7 Se at 2.36 to 2.89 Å [distorted NbSe₇ pentagonal bipyramid]. As has 3 Se (1 at 2.40, 1 at 2.42 and 1 at 2.50 Å) and 2 Rb at 3.53 and 3.95 Å. Se1 and Se4 have 1 Nb at 2.36 to 2.37 Å and 4 Rb at 3.33 to 3.67 Å. Se2 has 1 Se at 2.45 Å, 1 Nb at 2.60 Å (Se–Se–Nb 63°) and 3 Rb (1 at 3.50, 1 at 3.58 and 1 at 3.92 Å). Se3 has 1 As at 2.40 Å, 1 Nb at 2.65 Å (As–Se–Nb 100°) and 2 Rb at 3.41 and 3.57 Å. Se5 has 1 Se at 2.45 Å, 2 Nb at 2.64 and 2.89 Å and 4 Rb at 3.55 to 4.04 Å. Se6 and Se8 have 1 Se at 2.39 to 2.42 Å, 1 Nb at 2.60 to 2.63 Å (Se–Se–Nb 63 to 64°) and 2 Rb at 3.34 to 3.56 Å. Se7 has 1 Se at 2.39 Å, 2 Nb at 2.61 and 2.84 Å and 2 Rb at 3.52 and 3.70 Å. Se9 has 2 Se at 2.42 and 2.99 Å, 2 Nb at 2.67 and 2.75 Å and 2 Rb at 3.70 and 3.84 Å. Se10 has 1 As at 2.42 Å, 1 Nb at 2.65 Å (As–Se–Nb 92°) and 3 Rb (1 at 3.88, 1 at 4.05 and 1 at 4.14 Å). Se11 has 1 As at 2.50 Å, 1 Nb at 2.71 Å, 1 Se at 2.99 Å and 3 Rb (1 at 3.69, 1 at 3.70 and 1 at 3.85 Å). The shortest Nb–Nb distance is 3.66 Å.", "Formation energy: −0.743 eV per atom, from bcc Rb (space group Im-3m), bcc Nb (space group Im-3m), grey As (space group R-3m) and trigonal Se (space group P3_121).", "Magnetism: no moments survive from a start with parallel spins.", "Band gap (vdW-DF3-opt2): 1.06 eV, indirect, from Γ to a point near k = (0.87, 0.07, −0.53). The least direct gap is 1.15 eV, at a point near k = (0.74, 0, −0.56). Here k is in the reciprocal axes of the conventional cell."]}, "run_times": {"this_calculation": ["The learned potential PET-MAD, first guess at the structure, which DFT may not use (34 atoms): 11 s on 4 vCPUs (AMD EPYC).", "VASP, vdW-DF3-opt2 single point, 2 runs (34 atoms): 5.0 min (9 k-points, spin-polarised, light settings) and 6.2 min (24 k-points) on 32 vCPUs.", "The learned potential PET-OMat, finite-difference Hessian to precondition DFT's relaxation (34 atoms): 15 s on 4 vCPUs (Intel Xeon).", "VASP, vdW-DF3-opt2 relaxation (34 atoms, 9 k-points, 6 steps): 15 min on 32 vCPUs (Intel Xeon).", "VASP, vdW-DF3-opt2 single point with band energies (34 atoms, 12 k-points, bands at 110 k-points): 31 min on 32 vCPUs (Intel Xeon).", "Together these used 30 vCPU-hours."]}}